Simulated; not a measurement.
{"formula": "Pd5As", "space_group": "C2/m", "property": "surface energy and work function", "of": {"face": "(1 1 0)", "termination": "Pd, with Pd at 0.08 Å, As at 0.20 Å, Pd at 0.33 Å, Pd at 0.42 Å and Pd at 0.78 Å beneath it as cut"}, "method": {"name": "r²SCAN on a slab", "program": "dft", "known_error": "In our r²SCAN tests, work functions were 0.2 eV too low on average and up to 0.7 (37 faces of 16 crystals), and five elements' mean surface energies within 21% of measurement; compounds' are untested."}, "notes": ["The surface stress is rough: in our test on one face of a metal, it went from 0.8 to 1.9 N/m with the mesh and the thickness.", "The cut breaks 32.1 Pd–Pd (2.74 to 2.97 Å) and 9.9 Pd–As (2.49 to 2.63 Å) bonds per nm², for the two new faces together.", "The slab is bare and stoichiometric. A learned potential (PET-OMat) chose its cut and starting positions, from which r²SCAN relaxed it. A reconstruction may have been missed, and no other thickness was tried.", "The remaining notes are on the crystal's structure and ground state.", "A measured crystal that otherwise matches it is reported with a distortion to a lower symmetry, which the calculated one lacks."], "structure": {"cell": {"a": 5.556, "b": 7.755, "c": 8.515, "beta": 98.83}, "sites": [["Pd", "4g", 0, 0.1832, 0], ["Pd", "4i", 0.2568, 0, 0.5065], ["Pd", "4i", 0.3572, 0, 0.8522], ["Pd", "8j", 0.0372, 0.239, 0.6743], ["As", "4i", 0.2274, 0, 0.2137]], "relaxed_in": "r²SCAN", "starting_structure": "a calculated one from the Materials Project", "slab": {"atoms": 36, "thickness_A": 13.4, "surface_cell": {"a": 4.77, "b": 8.52, "gamma": 95.1}}}, "values": {"surface_energy_J_per_m2": 1.28, "work_function_eV": 4.95, "tensile_surface_stress_averaged_over_directions_N_per_m": 2.0, "outer_atoms_move_out_from_slab_middle_A": {"Pd": -0.23}}, "ground_state": {"method": "r²SCAN", "program": "dft", "energy_above_hull_meV_per_atom": 0, "magnetic_order": "none"}, "run_times": {"this_property": ["The learned potential PET-OMat, first guess at the structure, which DFT may not use (12 atoms): 10 s on 4 vCPUs (AMD EPYC).", "The learned potential PET-OMat, screening and relaxations of candidate slabs, 3 runs (at most 112 atoms): from 39 s (1 face) to 4.0 min (15 faces) on 16 vCPUs (AMD EPYC), summing to 6.2 min.", "r²SCAN relaxation in a fixed cell, 5 runs (cell with vacuum): from 39 s (24 atoms, 64 k-points, 4 steps) to 86 s (36 atoms, 32 k-points, 4 steps) on 16 vCPUs (AMD EPYC), summing to 5.7 min.", "r²SCAN single point, 9 runs: from 30 s (12 atoms, 1,152 k-points) to 1.8 min (36 atoms, 72 k-points, cell with vacuum) on 16 vCPUs (AMD EPYC), summing to 9.8 min.", "Together these used 5.8 vCPU-hours.", "These runs were for 5 cuts of its faces together."]}}